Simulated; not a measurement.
{"formula": "NbOI2Br", "space_group": "C2", "property": "refractive index and optical absorption", "method": {"name": "r²SCAN+rVV10 by independent particles, moved to HSE06's gap, without excitons, local fields, phonons or spin–orbit coupling", "program": "dft", "known_error": "In our tests on 54 crystals with direct gaps over 1.2 eV, it missed the refractive index measured below the gap by 3% on average, while Abbe numbers were about a quarter too high, and absorption near the edge was often only half the measured."}, "notes": ["Local fields would lower the index and the absorption most for light polarised perpendicular to its chains. If p, d or f levels of I form a band edge, spin–orbit coupling mixes them, which can brighten a weak or forbidden transition, though not one that parity forbids, and can shrink the spread between polarisations.", "The onsets share the error of HSE06's gap. We have no test on such crystals, and in our tests on other compounds of early transition metals HSE06 was usually wider than the measured gap, mostly an edge of absorption, by 0.4 to 1.0 eV.", "Coordinates of k are in the reciprocal axes of the conventional cell.", "The remaining notes are on the crystal's structure and ground state.", "The gap of a halide in r²SCAN+rVV10 is typically 25 to 35% too narrow, by our tests.", "With spin–orbit coupling a gap in r²SCAN+rVV10 is usually too narrow, so it needn't be nearer the real one than the gap without."], "caution": "Some of these results are doubtful; see the notes after them.", "values": {"refractive_index_at_long_wavelengths": 2.6, "electronic_permittivity": 6.75, "refractive_index_at_589_nm": 3.32, "refractive_index_at_589_nm_by_polarisation": {"along b": 2.96, "at 48° from c": 3.2, "at 19° from a": 3.75}, "birefringence_at_long_wavelengths": 0.301, "birefringence_at_589_nm": 0.782, "abbe_number": null, "onset_of_direct_absorption_at_1_per_μm_eV": 1.95, "onset_above_band_gap_eV": 0.13, "onset_of_direct_absorption_at_10_per_μm_eV": 2.32, "direct_absorption_at_589_nm_per_μm": 2.2, "efficiency_of_an_ideal_solar_cell_0.5_μm_thick_by_direct_absorption_percent": 22.4}, "structure": {"cell": {"a": 14.355, "b": 3.895, "c": 12.164, "beta": 118.92}, "sites": [["Nb", "4c", 0.116, 0, 0.1858], ["O", "4c", 0.109, 0.536, 0.1754], ["I", "4c", 0.106, 0.0415, 0.3982], ["I", "4c", 0.1743, 0.5424, 0.7234], ["Br", "4c", 0.097, 0.0496, 0.9528]], "relaxed_in": "r²SCAN+rVV10", "starting_structure": "a calculated one, made by putting other elements into a structure from the Materials Project or the Crystallography Open Database and relaxing it with the learned potential PET-OMat"}, "ground_state": {"method": "r²SCAN+rVV10", "program": "dft", "energy_above_hull_meV_per_atom": 2, "magnetic_order": "none"}, "notes_on_the_results": {"notes": ["Every transition is moved up by 0.52 eV, which makes the least direct gap 1.82 eV, as in HSE06. That is also its band gap.", "The transition across r²SCAN+rVV10's least direct gap, at a point near k = (0.24, 0, 0.01), is weak: its Kane energy 2|p|²/m is 0.02 eV, as a mean over polarisations. The first transition at that point whose mean Kane energy is 1 eV or more lies 0.58 eV higher.", "Some polarisation reaches 1 per μm at 1.88 eV, and at 2.01 eV all of them do, a spread of 0.13 eV. The first polarisation lies at 39° from c and the last along b, 90° apart.", "Up to 9 eV, the mean ε₂, smoothed by 0.1 eV, has peaks of 12 at 2.9 eV, 4.1 at 4.2 eV and 5.1 at 5.9 eV.", "Light of 589 nm lies above the direct gap, so the index there is the real part of a complex one, which we haven't tested and which can change fast with the wavelength. The mean index rises by 0.3858 from 656 to 486 nm, for an Abbe number of 6.0, which doesn't count, since the crystal absorbs at or near those wavelengths.", "Sunlight (AM1.5G) offers 19.2 mA/cm² above the band gap of 1.82 eV, of which a film 500 nm thick on a mirror, with no reflection at its front, absorbs 16.1. With only the radiative loss of a perfect absorber with that gap, a film's efficiency would be 22.4%.", "Spin–orbit coupling, which is left out, narrows the least direct gap by 0.17 eV, and may move the onsets by as much. The absorption at 589 nm could then be much stronger."]}, "run_times": {"this_property": ["HSE06 single point with band energies (10 atoms, 54 k-points, bands at 8 k-points): 50 s on 16 vCPUs (Intel Xeon).", "r²SCAN+rVV10 single point with independent-particle optics (10 atoms, 54 k-points, 123 bands, k·p interpolation between the k-points): 2.1 min on 4 vCPUs (Intel Xeon).", "r²SCAN+rVV10 single point with independent-particle optics (10 atoms, 54 k-points, 1 k-point for the optics, 27 empty bands): 87 s on 4 vCPUs (Intel Xeon).", "Together these used 28 vCPU-minutes."]}}